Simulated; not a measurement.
{"title": "On fluorinated monoclinic ZrO₂(-111), with 18.0 F per nm², one Zr atom takes 3 Br in exchange for the surface's halide", "sort": "ligand exchange", "process": "A model of a step in thermal atomic layer etching. Materials and reagents are varied systematically, so this pair needn't be a known or workable etch.", "surface": "fluorinated monoclinic ZrO₂(-111), with 18.0 F per nm². The reacting atom is one of the top Zr atoms, chosen for its bonds to F. As prepared it has 5 F and 3 O as neighbours, of which 1 F is terminal. But the starting surface here is a rebuilt form that a search found, 0.85 eV below the prepared one in r²SCAN+rVV10, in which the Zr atom has already come out onto the surface, 6.4 Å from its site, and has 6 F as neighbours. An O and an F have also traded sites 8 Å from that atom, which gives 0.2 eV of that gain.", "notation": "Each energy is that of its equation's right side less the left, so it's negative where energy is released. What isn't in square brackets is a gas.", "series": [{"series": "On fluorides and fluorinated surfaces, a metal atom takes 3 Br in exchange for the surface's halide", "what_changes": "the surface", "here": "fluorinated monoclinic ZrO₂(-111), with 18.0 F per nm²"}, {"series": "On fluorinated monoclinic ZrO₂(-111), with 18.0 F per nm², one Zr atom takes 3 of an anionic ligand in exchange for the surface's halide", "what_changes": "the ligand", "here": "Br"}, {"series": "On fluorinated monoclinic ZrO₂(-111), with 18.0 F per nm², one Zr atom takes one Br after another", "what_changes": "their number", "here": 3}], "method": {"slab": "The slab was cut from the bulk crystal, with 3 trilayers, of which the lowest is held. Some of the top layer's O were each exchanged for two F, at places that were sought with the learned potential PET-MAD and ranked in r²SCAN+rVV10. That layer is an oxyfluoride, with about a quarter of the F below the surface. Its back has the same ending, which is held too. For this record DFT relaxed all but the 48 held atoms of the slab's 132 (Zr₃₆O₄₈F₄₈), in a periodic cell of 11.97 by 12.18 Å at 114° (1.33 nm²) that is 30 Å high.", "dft": "Plane-wave PAW DFT in our DFT code, with a cutoff of 570 eV (around which the plane waves fade out), the Γ point alone, Gaussian smearing of 0.02 eV and a dipole correction. Each gas is one molecule in a box, at the same cutoff. Structures were converged on r²SCAN+rVV10's own forces, to 0.03 eV/Å unless a doubt says otherwise, by our optimiser, in which a learned potential only chooses the next point. Each energy is then a single point with a search for lower electronic states, magnetic ones included. The values in HSE06-D3(BJ), rev-vdW-DF2, RPBE and ωB97M-V are such single points on r²SCAN+rVV10's structures, and not those methods' own minima or saddles. RPBE has no dispersion term, so can put a state that dispersion binds, as it does a large adsorbed molecule, far too high.", "search": "Each changed surface was searched with the potential PET-MAD-S 1.6, learned from r²SCAN without spin, with D3(BJ) added, in 432 to 768 relaxations from random starts, short hot dynamics, ligands placed anew and hops of anions. Only forms in which every ligand is whole and bonded to the reacting atom, and no other metal atom has moved by over 1.6 Å, were counted. Those counts include a deeper search, from new starts and with more moves of anions, for the starting surface, the surface with 2 Br on its Zr atom and 2 F fewer, the surface with 3 Br on its Zr atom and 3 F fewer and the surface without its Zr atom and 4 F. The prepared surface stays the start unless DFT puts another form over 0.1 eV lower. For the surface with 2 Br on its Zr atom and 2 F fewer, DFT also relaxed a form that was found from another start, or on the matching slab of Hf. For the surface with 3 Br on its Zr atom and 3 F fewer, DFT also relaxed a form that was found from another start, or on the matching slab of Hf. A further search began from a form of the state before that DFT had relaxed. The vacancy was also searched without the limit on moves, which found nothing over 0.1 eV below the given form. More starts were then made from these states' forms and their relatives' (with other ligands, or more or fewer, on this slab or a like one), and most were first relaxed and ranked with a second learned potential. Such a start led DFT to the given form of [the starting surface] and [the surface without its Zr atom and 4 F]. This record's counts and times leave out that ranking, and the starts that weren't kept. Molecules' shapes and spins were searched with the learned potential OrbMol-v2. DFT relaxed the lowest one or few of each, and its own lowest is given. A lower form may exist."}, "known_errors": ["This sort missed our check against the temperatures at which chlorosilanes and TiCl₄ begin to etch fluoride powders, which tests only an order. Over 17 cases, the energy of an atom's whole removal from one flat face in r²SCAN+rVV10 put 28 of 38 like pairs (74%) in the measured order, where the mark was 75% and chance gives 50%. Those cases rest on seven slabs, and no other ligand or sort of surface was tested.", "A search with twice the effort and another seed led DFT to a form of one of the changed surfaces over 0.1 eV lower in 11 of 46 repeated cases (by up to 1.33 eV). Those repeats were made without any deeper search. On halides, slabs with 1.5 to 2.1 times the atoms changed 12 cases' energies by 0.076 eV on average (2.1% of their mean size), and by at most 0.22. VASP, on the same structures and where it found the same total moments, changed 26 cases' energies by 0.035 eV on average (1.3% of their mean size), and by at most 0.18. A finer k-mesh changed 24 cases' energies by 0.007 eV on average (0.2% of their mean size), and by at most 0.08.", "With two or more ligands on the atom, one search alone can miss a far lower form. ", "Molecules and crystals passed our check of the changes between like cases, against measured or tabulated enthalpies, which include the vibrations that these energies lack. r²SCAN+rVV10's mean errors, with their shares of the enthalpies' mean size, were 0.17 eV (5%) for 19 sublimations of halides, 0.10 eV (9%) for 13 gaseous dimers and adducts, 0.31 eV (33%) for 9 gas reactions that each exchange two to four F for Cl (half of it from InF₃ alone) and 0.33 eV (35%) for 4 reactions that form gaseous acetylacetonates. In the first two groups its values mostly lie above the enthalpies. On r²SCAN+rVV10's structures the four shares were 4, 8, 50 and 52% in HSE06-D3(BJ); 11, 10, 39 and 46% in rev-vdW-DF2; 43, 42, 41 and 53% in RPBE; 4, 5, 35 and 24% in ωB97M-V.", "Energies are electronic ones, extrapolated to no smearing, with no zero-point, thermal or entropy terms and no spin–orbit coupling. They hold for this slab and coverage, and the slab's size wasn't varied for this case.", "These are differences between minima. No barrier was calculated, nor any decomposition of the ligands, and each gas is the one written molecule, though some would condense or form larger ones."], "values": [{"quantity": "energy to take up the last ligand from its acid", "definition": "[the surface with 2 Br on its Zr atom and 2 F fewer] + HBr → [the surface with 3 Br on its Zr atom and 3 F fewer] + HF", "eV": {"r²SCAN+rVV10": 0.24, "HSE06-D3(BJ)": 0.11, "rev-vdW-DF2": 0.26, "RPBE": 0.35, "ωB97M-V": 0.27}, "agreement": "The 4 methods with dispersion agree on the sign, and span 0.16 eV, or 67% of r²SCAN+rVV10's value. RPBE, without dispersion, has the same sign as r²SCAN+rVV10."}, {"quantity": "energy for the atom to leave with its ligands", "definition": "[the surface with 3 Br on its Zr atom and 3 F fewer] → [the surface without its Zr atom and 4 F] + ZrFBr₃", "eV": {"r²SCAN+rVV10": 2.49, "HSE06-D3(BJ)": 2.48, "rev-vdW-DF2": 1.96, "RPBE": 0.51, "ωB97M-V": 2.58}, "agreement": "The 4 methods with dispersion agree on the sign, and span 0.62 eV, or 25% of r²SCAN+rVV10's value. RPBE, without dispersion, has the same sign as r²SCAN+rVV10."}, {"quantity": "energy for the atom to leave as its plain halide", "definition": "[the starting surface] → [the surface without its Zr atom and 4 F] + ZrF₄", "eV": {"r²SCAN+rVV10": 2.66, "HSE06-D3(BJ)": 2.46, "rev-vdW-DF2": 2.09, "RPBE": 0.89, "ωB97M-V": 2.71}, "agreement": "The 4 methods with dispersion agree on the sign, and span 0.62 eV, or 23% of r²SCAN+rVV10's value. RPBE, without dispersion, has the same sign as r²SCAN+rVV10."}, {"quantity": "energy of the whole removal from this site", "definition": "[the starting surface] + 3 HBr → [the surface without its Zr atom and 4 F] + ZrFBr₃ + 3 HF", "eV": {"r²SCAN+rVV10": 3.19, "HSE06-D3(BJ)": 2.8, "rev-vdW-DF2": 2.76, "RPBE": 1.59, "ωB97M-V": 3.35}, "agreement": "The 4 methods with dispersion agree on the sign, and span 0.59 eV, or 18% of r²SCAN+rVV10's value. RPBE, without dispersion, has the same sign as r²SCAN+rVV10."}, {"quantity": "energy to take up the last ligand from another reagent", "definition": "[the surface with 2 Br on its Zr atom and 2 F fewer] + SiBr₄ → [the surface with 3 Br on its Zr atom and 3 F fewer] + SiFBr₃", "eV": {"r²SCAN+rVV10": -0.3, "HSE06-D3(BJ)": -0.3, "rev-vdW-DF2": -0.22, "RPBE": -0.11, "ωB97M-V": -0.26}, "agreement": "The 4 methods with dispersion agree on the sign, and span 0.08 eV, or 27% of r²SCAN+rVV10's value. RPBE, without dispersion, has the same sign as r²SCAN+rVV10."}, {"quantity": "energy of the whole removal from this site by that reagent", "definition": "[the starting surface] + 3 SiBr₄ → [the surface without its Zr atom and 4 F] + ZrFBr₃ + 3 SiFBr₃", "eV": {"r²SCAN+rVV10": 1.54, "HSE06-D3(BJ)": 1.59, "rev-vdW-DF2": 1.31, "RPBE": 0.22, "ωB97M-V": 1.74}, "agreement": "The 4 methods with dispersion agree on the sign, and span 0.43 eV, or 28% of r²SCAN+rVV10's value. RPBE, without dispersion, has the same sign as r²SCAN+rVV10."}], "states": {"about": "All of these are r²SCAN+rVV10's, unless a key names another method. An atom's number is its place in the cell, and a bonded neighbour is any atom within about 1.3 times the sum of the covalent radii. A slab's gap and edges are those of the whole thin slab at its k-points, surface states and underside included, so they aren't the material's own. Where a molecule has no bound empty level, its LUMO is a state of its box. The dipole is the whole cell's, and is positive where its positive end is on top. Numbers differ from state to state. Positions are those of the reacting atom, its ligands and their bonded neighbours, or of the atoms around a vacancy, with the vacuum along +z.", "each": [{"state": "the starting surface", "formula": "Zr₃₆O₄₈F₄₈", "other_starts_relaxed_by_dft_lie_higher_by_eV": [0.19, 0.33, 0.33, 0.37, 0.37, 0.43, 0.43, 0.85], "bonded_neighbours_Å": {"Zr112": "F128 1.89, F131 1.89, F95 1.90, F124 2.22, F130 2.22, F127 2.24"}, "bonds_that_tie_it_to_the_surface_Å": {"Zr112": [2.22, 2.22, 2.24]}, "bader_charges_e": {"Zr112": 2.82}, "gap_eV": {"r²SCAN+rVV10": 4.6, "HSE06-D3(BJ)": 5.74}, "band_edges_from_the_vacuum_eV": {"r²SCAN+rVV10": {"highest_filled": -9.79, "lowest_empty": -5.18}, "HSE06-D3(BJ)": {"highest_filled": -10.65, "lowest_empty": -4.91}}, "dipole_e_Å": -0.2, "positions_Å": "F95 0.27 -3.77 18.82; Zr112 -0.48 -2.16 18.16; F124 -1.20 -0.70 16.65; F127 0.88 -2.41 16.40; F128 -1.99 -1.82 19.26; F130 -1.85 -3.40 16.92; F131 0.73 -0.84 18.77"}, {"state": "the surface with 2 Br on its Zr atom and 2 F fewer", "formula": "Zr₃₆O₄₈Br₂F₄₆", "other_starts_relaxed_by_dft_lie_higher_by_eV": [0.18, 0.28, 0.36, 0.49, 0.49, 1.57, 1.68, 1.68, 1.68], "bonded_neighbours_Å": {"Zr111": "F119 1.88, F115 2.21, F128 2.22, F120 2.23, Br131 2.50, Br132 2.50"}, "bonds_that_tie_it_to_the_surface_Å": {"Zr111": [2.21, 2.22, 2.23]}, "ligands'_bonds_to_metal_atoms_Å": ["Br: Br131–Zr111 2.50", "Br: Br132–Zr111 2.50"], "rise_from_its_starting_place_Å": 0.01, "bader_charges_e": {"Zr111": 2.58, "Br131": -0.56, "Br132": -0.57, "sum over the ligands": -1.13}, "gap_eV": {"r²SCAN+rVV10": 2.67, "HSE06-D3(BJ)": 3.47}, "dipole_e_Å": -0.23}, {"state": "the surface with 3 Br on its Zr atom and 3 F fewer", "formula": "Zr₃₆O₄₈Br₃F₄₅", "other_starts_relaxed_by_dft_lie_higher_by_eV": [0.18, 0.24, 0.29, 0.31, 0.4, 1.48, 1.49, 1.52, 1.6], "bonded_neighbours_Å": {"Zr111": "F115 2.20, F119 2.21, F120 2.24, Br132 2.49, Br130 2.49, Br131 2.49"}, "bonds_that_tie_it_to_the_surface_Å": {"Zr111": [2.2, 2.21, 2.24]}, "ligands'_bonds_to_metal_atoms_Å": ["Br: Br130–Zr111 2.49", "Br: Br131–Zr111 2.49", "Br: Br132–Zr111 2.49"], "rise_from_its_starting_place_Å": 0.03, "bader_charges_e": {"Zr111": 2.44, "Br130": -0.54, "Br131": -0.55, "Br132": -0.54, "sum over the ligands": -1.63}, "gap_eV": {"r²SCAN+rVV10": 2.6, "HSE06-D3(BJ)": 3.38}, "band_edges_from_the_vacuum_eV": {"r²SCAN+rVV10": {"highest_filled": -7.78, "lowest_empty": -5.18}, "HSE06-D3(BJ)": {"highest_filled": -8.27, "lowest_empty": -4.89}}, "dipole_e_Å": -0.2, "positions_Å": "Zr111 -0.52 -2.11 18.19; F115 -1.22 -0.70 16.65; F119 -1.80 -3.37 16.90; F120 0.84 -2.36 16.42; Br130 0.95 -0.32 19.10; Br131 0.53 -4.16 19.15; Br132 -2.55 -1.78 19.57"}, {"state": "HBr", "formula": "HBr", "bonded_neighbours_Å": {"H1": "Br2 1.42"}, "bader_charges_e": {"H1": 0.13, "Br2": -0.13}}, {"state": "HF", "formula": "HF", "bonded_neighbours_Å": {"H1": "F2 0.92"}, "bader_charges_e": {"H1": 0.72, "F2": -0.72}}, {"state": "the surface without its Zr atom and 4 F", "formula": "Zr₃₅O₄₈F₄₄", "other_starts_relaxed_by_dft_lie_higher_by_eV": [0.06, 0.09, 0.1, 0.12, 0.15, 1.17, 1.21, 1.3, 1.33, 1.37], "bonded_neighbours_Å": {"F123": "Zr105 1.89", "F126": "Zr111 1.89", "F121": "Zr102 1.89", "Zr105": "F123 1.89, F99 2.23, O92 2.12, O109 2.15, O89 2.19, O86 2.23, O79 2.25", "F124": "Zr106 1.90", "Zr112": "F127 1.88, F117 2.12, F100 2.24, F114 2.41, O85 2.06, O109 2.15, O89 2.16", "Zr106": "F124 1.90, F119 2.19, O88 2.11, O108 2.13, O85 2.16, O91 2.25, O80 2.30"}, "gap_eV": {"r²SCAN+rVV10": 4.55, "HSE06-D3(BJ)": 5.69}, "dipole_e_Å": 0.01, "positions_Å": "Zr105 8.45 9.46 14.56; Zr106 14.61 13.20 14.60; Zr112 11.37 10.92 15.24; F121 5.50 10.90 16.69; F123 8.24 9.57 16.44; F124 14.81 12.93 16.47; F126 4.81 7.33 17.01"}, {"state": "ZrFBr₃", "formula": "ZrBr₃F", "bonded_neighbours_Å": {"Zr1": "F2 1.88, Br5 2.48, Br3 2.48, Br4 2.48"}, "bader_charges_e": {"Zr1": 2.34, "F2": -0.66, "Br3": -0.56, "Br4": -0.56, "Br5": -0.56}, "homo_lumo_gap_eV": {"r²SCAN+rVV10": 4.68, "HSE06-D3(BJ)": 5.45}, "positions_Å": "Zr1 7.81 7.92 7.97; F2 7.53 6.28 8.84; Br3 7.82 9.73 9.67; Br4 5.98 8.29 6.34; Br5 9.99 7.84 6.80"}, {"state": "ZrF₄", "formula": "ZrF₄", "bonded_neighbours_Å": {"Zr1": "F5 1.90, F3 1.90, F2 1.90, F4 1.90"}, "bader_charges_e": {"Zr1": 2.75, "F5": -0.69}}, {"state": "SiBr₄", "formula": "SiBr₄", "bonded_neighbours_Å": {"Si1": "Br4 2.19, Br3 2.19, Br5 2.19, Br2 2.19"}, "bader_charges_e": {"Si1": 2.72, "Br5": -0.68}}, {"state": "SiFBr₃", "formula": "SiBr₃F", "bonded_neighbours_Å": {"Si1": "F2 1.58, Br3 2.18, Br4 2.18, Br5 2.18"}, "bader_charges_e": {"Si1": 2.94, "F2": -0.86, "Br5": -0.69}}]}, "run_times": ["r²SCAN+rVV10 relaxation in our DFT code, with the learned potential PET-MAD choosing the steps, 60 runs (127 to 132 atoms): 41 to 762 s each on 16 vCPUs (AMD EPYC, AMD EPYC 9755, Intel Xeon).", "r²SCAN+rVV10 single point in our DFT code, with a search for lower electronic states, 60 runs (127 to 132 atoms): 79 to 423 s each on 16 vCPUs (AMD EPYC, AMD EPYC 9755, Intel Xeon, Intel Xeon 6975P-C, Intel Xeon Platinum 8488C).", "search for low forms with the learned potential PET-MAD and D3(BJ), 15 runs (127 to 132 atoms): 859 to 6,022 s each on 16 vCPUs (AMD EPYC, Intel Xeon).", "search for low forms with the learned potential PET-MAD and D3(BJ), 2 runs (132 atoms): 2,909 to 4,368 s each on 32 vCPUs (AMD EPYC, Intel Xeon).", "rev-vdW-DF2 single point in our DFT code, with a search for lower electronic states, 5 runs (127 to 132 atoms): 48 to 159 s each on 16 vCPUs (AMD EPYC, AMD EPYC 9755).", "RPBE single point in our DFT code, with a search for lower electronic states, 5 runs (127 to 132 atoms): 33 to 87 s each on 16 vCPUs (AMD EPYC, AMD EPYC 9755).", "HSE06-D3(BJ) single point in our DFT code, with a search for lower electronic states, 5 runs (127 to 132 atoms): 18 to 21 s each on one H100.", "ωB97M-V single point in our DFT code, with a search for lower electronic states, 5 runs (127 to 132 atoms): 44 to 52 s each on one H100.", "search for a molecule's low forms with the learned potential OrbMol-v2, 6 runs (2 to 5 atoms): 9 to 16 s each on 8 vCPUs (AMD EPYC, Intel Xeon).", "r²SCAN+rVV10 relaxation of a molecule in our DFT code, with the learned potential OrbMol-v2 choosing the steps, 6 runs (2 to 5 atoms): 12 to 43 s each on 16 vCPUs (AMD EPYC, Intel Xeon).", "r²SCAN+rVV10 single point of a molecule in our DFT code, with a search for lower electronic states, 6 runs (2 to 5 atoms): 32 to 74 s each on 8 vCPUs (AMD EPYC, Intel Xeon).", "rev-vdW-DF2 single point of a molecule in our DFT code, with a search for lower electronic states, 6 runs (2 to 5 atoms): 18 to 37 s each on 8 vCPUs (AMD EPYC, Intel Xeon).", "RPBE single point of a molecule in our DFT code, with a search for lower electronic states, 6 runs (2 to 5 atoms): 9 to 19 s each on 8 vCPUs (AMD EPYC, Intel Xeon).", "HSE06-D3(BJ) single point of a molecule in our DFT code, with a search for lower electronic states, 2 runs (2 atoms): 19 to 21 s each on 8 vCPUs (AMD EPYC).", "ωB97M-V single point of a molecule in our DFT code, with a search for lower electronic states, 2 runs (2 atoms): 59 to 66 s each on 8 vCPUs (AMD EPYC).", "HSE06-D3(BJ) single point of a molecule in our DFT code, with a search for lower electronic states (5 atoms): 46 s on 16 vCPUs (Intel Xeon).", "ωB97M-V single point of a molecule in our DFT code, with a search for lower electronic states (5 atoms): 55 s on 16 vCPUs (AMD EPYC).", "HSE06-D3(BJ) single point of a molecule in our DFT code, with a search for lower electronic states, 3 runs (5 atoms): 11 to 12 s each on one H200.", "ωB97M-V single point of a molecule in our DFT code, with a search for lower electronic states, 2 runs (5 atoms): 14 to 17 s each on one H200.", "ωB97M-V single point of a molecule in our DFT code, with a search for lower electronic states (5 atoms): 17 s on one H100."]}